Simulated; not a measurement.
{"formula": "Ti5CoAs2", "space_group": "I4/mcm", "property": "magnetocrystalline anisotropy and orbital moments", "method": {"name": "r²SCAN with spin–orbit coupling, in the projected form, by second variation, summed by tetrahedra", "program": "dft", "known_error": "On 20 ferromagnetic metals in our tests, given their measured structures and orders, it had the measured easy direction for 16 and the anisotropy constant within a factor of two for 10, but another order can reverse its sign. r²SCAN has no unique form for spins that can tilt. On 60 random magnets with small cells, in the DFT code but with smearing, older PAW data and coarser k-meshes, the spin–orbit part in its multicollinear form, which we trust less, differed from the projected form's by a median of 21%, and had the other sign for 6. In the projected form, second variation came within 10% of self-consistent runs for 56 of the 58 of those that had both."}, "notes": ["The anisotropy is for 0 K, and includes the dipolar energy. We haven't tested the orbital moments against measurements.", "An element's sites are numbered as they come in the structure.", "The remaining notes are on the crystal's structure and ground state.", "r²SCAN puts the magnetic metals Cr, Fe and Co too low in energy beside many of their compounds, so one that has been made can seem unstable, most of all where that element is among its competing phases.", "r²SCAN can give a metal moments that are too large, or that the real one lacks, and can choose the wrong order."], "values": {"anisotropy_constant_MJ_per_m3": -0.42, "anisotropy_energy_meV_per_magnetic_atom": -0.32, "easy_plane_at_right_angles_to": "c", "direction_is_clear_of_the_k_point_error": true, "spin_magnetisation_T": 0.18, "orbital_moments_μB": {"spins along c": {"Ti1": -0.002, "Ti2": -0.003, "Co": 0.031}, "spins along a": {"Ti1": -0.002, "Ti2": -0.003, "Co": 0.028}}}, "structure": {"cell": {"a": 9.84, "c": 5.044}, "sites": [["Ti", "4b", 0, 0.5, 0.25], ["Ti", "16k", 0.0764, 0.2109, 0], ["Co", "4a", 0, 0, 0.25], ["As", "8h", 0.1609, 0.6609, 0]], "relaxed_in": "r²SCAN", "starting_structure": "a calculated one, made by putting other elements into a structure from the Materials Project or the Crystallography Open Database and relaxing it with the learned potential PET-OMat"}, "ground_state": {"method": "r²SCAN", "program": "dft", "energy_above_hull_meV_per_atom": 68, "magnetic_order": "ferromagnetic"}, "notes_on_the_results": {"notes": ["Spin–orbit coupling is added to the collinear state by second variation. In r²SCAN the spin moments within atomic spheres are Ti1 0.03, Ti2 0.20, Co 0.70 μB.", "The spins lie in the plane at right angles to c. Along c they cost 0.317 meV per magnetic atom more, so K = −0.42 MJ/m³, to within about 0.01 from the k-points and how they are summed.", "In meV per magnetic atom, the energy along a less that along c is made of −0.311 from spin–orbit coupling in second variation with smearing, −0.009 from removing the smearing and +0.003 from the dipolar fields between the atoms (without a sample's shape). Half the change in each element's spin–orbit energy is Ti −0.052, Co −0.256, As +0.001. That splits what two elements cause together equally between them, and would add up to the first part if second order were exact.", "Orbital moments are means over a site's atoms, projected on orthogonalised (Löwdin) atomic orbitals, in second variation, and positive where parallel to the atom's spin.", "The anisotropy field 2|K|/M would be 6.0 T, but no field, magnetic hardness or energy product is given as a value where μ₀M is under 0.2 T.", "The dipolar part is summed over the spin density of the run without spin–orbit coupling. It leaves out each atom's field on itself, taking an atom to be all the points that lie nearest to it.", "In its projected form, r²SCAN sees the spin density only along the direction that is being tested, so a tilt of the spins away from that direction has no exchange field.", "The finest k-mesh has 1,536 points. The directions' energies are summed on it by tetrahedra, which have no smearing but converge more slowly with the k-mesh. The density, the spin and orbital moments and the elements' shares have a Gaussian smearing of 0.1 eV. The PAW data and the cutoff, of 561 eV, are the defaults of the DFT code."]}, "run_times": {"this_property": ["r²SCAN single point (16 atoms, 192 k-points, spin-polarised): 37 s on 8 vCPUs (Intel Xeon).", "NumPy and SciPy, dipolar sum over the spin density: 8 s on 8 vCPUs (Intel Xeon).", "r²SCAN single point with force-theorem magnetic anisotropy, continued from the converged state (16 atoms, 192 k-points, 1,536-point k-mesh for the non-self-consistent bands, spin-polarised): 4.5 min on 8 vCPUs (Intel Xeon).", "Together these used 42 vCPU-minutes."]}}